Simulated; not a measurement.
{"formula": "Zn2VO3(PO4)", "space_group": "Cm", "property": "Seebeck coefficient against doping and temperature", "of": {"carriers": "holes"}, "method": {"name": "Boltzmann equation at a constant relaxation time, on HSE06's bands with spin–orbit coupling, as our own script fitted them to its levels and r²SCAN's", "program": "The DFT code and BoltzTraP2 26.3.1", "known_error": "In our only tests with gaps over 1 eV in r²SCAN, on three oxides and TiCoSb, whose gaps reach 2.2 eV, it fell short of all 14 measured coefficients, typically by a third."}, "notes": ["BoltzTraP2 interpolated the bands from 147 k-points that symmetry leaves distinct, and misses further points near the edges by about 1 meV.", "Each mass is that of one parabolic band with as many holes and the same conductivity or Seebeck coefficient.", "The values without an axis are for grains of all orientations side by side. In so low a symmetry the axes are the conductivity's principal ones, which are found anew at each doping and temperature.", "While one sign of carrier conducts, the coefficient depends on how the relaxation time changes with energy, and not on its length. The second set of values has scattering in proportion to the density of states, which in doped crystals missed measurements by more, nearly always falling short, and sometimes had the wrong sign.", "Doping only moves the Fermi level in the static crystal's bands, which is crude at 10²¹ per cm³. Phonon drag and polarons are left out, and whether the crystal can be so doped or so heated isn't calculated.", "The remaining notes are on the crystal's structure and ground state.", "In our tests on thirteen oxides of pentavalent V, the gap in r²SCAN was from 13% narrower than the measured one to 30% wider, and more often wider."], "caution": "Some of these results are doubtful; see the notes after them.", "values": {"net_doping_per_cm3": [1e+18, 1e+19, 1e+20, 1e+21], "seebeck_coefficient_microvolt_per_K": {"300 K": [585, 388, 196, 55], "600 K": [676, 478, 283, 118], "900 K": [745, 547, 351, 174]}, "seebeck_coefficient_with_scattering_by_density_of_states_microvolt_per_K": {"300 K": [540, 344, 157, 15], "600 K": [621, 423, 228, 49], "900 K": [677, 478, 281, 93]}, "seebeck_coefficient_by_axis_microvolt_per_K": {"best conducting": {"300 K": [580, 383, 191, 45], "600 K": [662, 464, 268, 96], "900 K": [723, 524, 328, 146]}, "second": {"300 K": [584, 387, 196, 58], "600 K": [679, 481, 286, 125], "900 K": [750, 552, 356, 179]}, "third": {"300 K": [614, 416, 224, 76], "600 K": [718, 520, 325, 158], "900 K": [796, 598, 402, 222]}}, "conductivity_over_relaxation_time_1e18_per_ohm_m_s": {"300 K": [0.017, 0.17, 1.6, 13], "600 K": [0.014, 0.14, 1.4, 11], "900 K": [0.0099, 0.099, 0.96, 7.9]}, "conductivity_over_relaxation_time_by_axis_1e18_per_ohm_m_s": {"best conducting": {"300 K": [0.027, 0.27, 2.6, 19], "600 K": [0.021, 0.21, 2.0, 14], "900 K": [0.014, 0.14, 1.3, 10]}, "second": {"300 K": [0.018, 0.18, 1.7, 14], "600 K": [0.015, 0.15, 1.5, 12], "900 K": [0.011, 0.11, 1.1, 8.8]}, "third": {"300 K": [0.0052, 0.052, 0.55, 6.8], "600 K": [0.0058, 0.058, 0.58, 5.8], "900 K": [0.0051, 0.051, 0.51, 4.8]}}, "fermi_level_below_the_valence_band_top_eV": {"300 K": [-0.11, -0.05, 0.02, 0.16], "600 K": [-0.28, -0.17, -0.04, 0.12], "900 K": [-0.49, -0.32, -0.13, 0.07]}, "conductivity_mass_in_electron_masses": {"300 K": [1.7, 1.7, 1.7, 2.1], "600 K": [2.0, 2.0, 2.1, 2.7], "900 K": [2.9, 2.9, 2.9, 3.6]}, "seebeck_mass_in_electron_masses": {"300 K": [2.0, 2.0, 2.0, 1.9], "600 K": [2.1, 2.1, 2.1, 2.2], "900 K": [2.3, 2.3, 2.4, 2.5]}, "highest_power_factor_over_relaxation_time_1e10_W_per_m_K2_s": {"300 K": 6.7, "600 K": 16, "900 K": 24}, "doping_at_that_power_factor_per_cm3": {"300 K": 2e+20, "600 K": 5e+20, "900 K": 1e+21}, "seebeck_coefficient_at_that_power_factor_microvolt_per_K": {"300 K": 147, "600 K": 154, "900 K": 174}, "gap_of_these_bands_eV": 3.92}, "structure": {"cell": {"a": 6.43, "b": 8.359, "c": 4.78, "beta": 104.33}, "sites": [["Zn", "4b", 0, 0.1913, 0], ["V", "2a", 0.2612, 0, 0.596], ["P", "2a", 0.7231, 0, 0.4063], ["O", "2a", 0.1135, 0, 0.2444], ["O", "2a", 0.5249, 0, 0.5378], ["O", "2a", 0.9164, 0, 0.6752], ["O", "4b", 0.221, 0.3487, 0.2261], ["O", "4b", 0.2645, 0.1706, 0.7902]], "relaxed_in": "r²SCAN", "starting_structure": "a calculated one from the Open Quantum Materials Database"}, "ground_state": {"method": "r²SCAN", "program": "dft", "energy_above_hull_meV_per_atom": 6, "magnetic_order": "none"}, "notes_on_the_results": {"notes": ["The bands are r²SCAN's, corrected by a fit to HSE06's own levels at 57 k-points. Near the edges the fit misses a point that is left out of it by about 4 meV, on average.", "The bands have a gap of 3.92 eV, against a gap of 2.65 eV in r²SCAN with spin–orbit coupling.", "Within 0.3 eV of their top, the valence bands have maxima at the zone-boundary point k = (0, 0, 0.5) (one valley), at a point near k = (0, 0.25, 0) (2 valleys, 0.24 eV lower) and at the zone-boundary point k = (0.5, 0.5, 0) (2 valleys, 0.27 eV lower). Here k is in the reciprocal axes of the conventional cell. Valleys with a barrier of under 15 meV between them count as one.", "The highest power factor is sought among the dopings of 10¹⁷ to 10²¹ per cm³ that give the coefficient the carriers' own sign, and leave the Fermi level within 0.5 eV of the gap. At 900 K it is still rising at one of those limits."]}, "run_times": {"this_property": ["r²SCAN+SOC single point with band energies, 3 runs (11 atoms, 80 k-points): from 12 s (bands at 14 k-points) to 24 s (bands at 97 k-points) on 16 vCPUs (Intel Xeon), summing to 58 s.", "Gaussian-process model of a hybrid's correction to the bands, 3 runs: 2 to 3 s each on 4 vCPUs (Intel Xeon), summing to 8 s.", "HSE06+SOC single point with band energies, 2 runs (11 atoms, 36 k-points, light settings): 57 s (bands at 24 k-points) and 92 s (bands at 19 k-points) on 16 vCPUs (Intel Xeon).", "BoltzTraP2, band interpolation and Boltzmann transport (11 atoms, 14 bands, 147 irreducible k-points): 8 s on 4 vCPUs (Intel Xeon).", "BoltzTraP2, band interpolation and search for valleys (11 atoms, 14 bands, 147 irreducible k-points): 3 s on 4 vCPUs (Intel Xeon).", "Together these used 56 vCPU-minutes."]}}